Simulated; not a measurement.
{"formula": "SrNi6Ga12", "space_group": "R-3m", "property": "Bader charges", "method": {"name": "r²SCAN, with Bader's analysis of the density", "program": "our DFT code", "known_error": "In our tests on over 100 crystals, our DFT code's and VASP's mean charges of an element differed by 0.01 e in the median, and by about 0.3 e at most, in perchlorates, where our DFT code's match a calculation with all the electrons."}, "notes": ["Sites are numbered by element in the order of the structure's list, and are given only where an element's atoms differ by 0.05 e or more.", "A Bader charge is not an oxidation state: in a salt it's usually smaller, and in an alloy it also counts how the atoms share the space.", "Our own script averages the atoms' charges, and gives any maximum of the density on a bond between two like atoms of a non-metal or metalloid to those atoms.", "Electrons between the atoms, as in an electride, count as an atom's unless the density has a maximum there."], "structure": {"cell": {"a": 10.874, "c": 8.48}, "sites": [["Sr", "3a", 0, 0, 0], ["Ni", "18h", 0.1404, 0.8596, 0.5792], ["Ga", "18g", 0.3836, 0, 0.5], ["Ga", "18h", 0.0868, 0.9132, 0.3266]], "relaxed_in": "r²SCAN", "starting_structure": "a calculated one from the Alexandria database"}, "values": {"mean_charges_e": {"Sr": 1.39, "Ni": -0.51, "Ga": 0.14}, "charges_of_unlike_sites_e": {"Ga1": 0.17, "Ga2": 0.11}, "mean_basin_volumes_Å3": {"Sr": 19.2, "Ni": 14.1, "Ga": 15.5}}, "ground_state": {"method": "r²SCAN", "program": "our DFT code", "energy_above_hull_meV_per_atom": 108, "magnetic_order": "none"}, "run_times": {"this_property": ["Our DFT code, r²SCAN single point with Bader charges (19 atoms, 7×7×7 k-mesh): 42 s on 16 vCPUs (Intel Xeon)."]}}